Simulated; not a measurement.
{"formula": "Ba2Ag2NiO2Se2", "space_group": "I4/mmm", "property": "barrier to an ion's migration", "of": {"ion": "Ag", "charge": 1, "mechanism": "vacancy", "path": "the easiest"}, "method": {"name": "r²SCAN in a supercell, on paths from nudged elastic bands in the learned potential PET-OMat", "program": "The DFT code, with UPET 0.3.1 and ASE 3.30 for the paths", "known_error": "For vacancies of singly charged cations in eleven crystals in our tests, plain r²SCAN missed measured barriers by 0.1 eV on average, and at worst by 0.3 eV; none of those tests was on a magnet."}, "notes": ["The barrier is the least energy, above the lowest form of one isolated vacancy, at which the hops that were found join into an endless path. The energy to make the vacancy, its binding to other defects, and zero-point motion are left out.", "The supercell has 72 atoms and repeats every 11.9 Å, with the crystal's lattice held. The vacancy is made by removing Ag⁺, against a uniform background charge, so no polaron goes with it.", "Each energy has its own size correction, for the strain between the defect and its periodic copies, which the potential finds in a cell of 288 atoms.", "The search follows a limited number of forms and hops, and can miss a lower path.", "Fixed settings of the search for hops, unless a run says otherwise: BFGS relaxes the defect's forms to 0.015 eV/Å or for 150 steps, whichever comes first. Each hop is first relaxed halfway along, in up to 5 of the roomiest ways past the atoms in between. Only hops that may bear on a barrier, and a few more, get a band, by one of those ways. Another way gets one only if its middle lies below that band's top, so a lower way can be missed. A band starts with 5 to 9 images between its ends, and has springs of 1 eV/Å² and the improved tangent. FIRE moves it to 0.3 eV/Å or for 25 steps, and then, with its top image climbing and looser limits for the others, to 0.04 eV/Å or for 80 steps. A band that passes a resting place is split there. A top image that hasn't settled is then moved on its own, by BFGS. A hop is given up if its ends relax to other places, if over 0.12 eV/Å is left on its top image, or if an atom jumps over 2.2 Å between images. In a larger cell BFGS relaxes each form and saddle to 0.01 eV/Å or for 110 steps, with a saddle kept from moving along its unstable mode, or along its band if none is found. It counts as lost there if its fastest atom's distance to one of its 4 nearest neighbours changes by over 0.3 Å. Any band still running 120 minutes into the search is stopped, and so is any relaxation at 180 minutes.", "Fixed settings of the denser bands in PET-OMat: up to 12 hops that still have no saddle, and may decide the easiest path or the barrier that was asked for, get such bands from two starts, and keep the lower. Those have 7 to 35 images between their ends, whatever number the run has set, and springs of 5 eV/Å². FIRE moves them whole for up to 250 steps, and only then do their top images climb, by BFGS. They are given up 220 minutes into the search, and in this potential the search's other two limits on time are 180 minutes longer than usual.", "Fixed settings of DFT's correction of a hop: it takes up to 10 quasi-Newton steps, which start from the potential's force constants and move no atom over 0.2 Å. They end once the next is predicted to change the energy by under 0.02 eV, or 0.06 after the last that is allowed, and that change is added. A saddle whose first forces reach 0.15 eV/Å (rms) is also tested by a step off it, if any step is left.", "The remaining notes are on the crystal's structure and ground state.", "r²SCAN can choose the wrong magnetic order, or give one to a crystal that really has none."], "caution": "Some of these results are doubtful; see the notes after them.", "values": {"barrier_eV": 0.14, "path_crosses_the_crystal": "in the ab plane", "hops_calculated_in_DFT": [{"between": "two Ag sites", "length_Å": 2.98, "direction": "along ⟨110⟩", "saddle_above_the_lowest_form_eV": 0.14}], "neighbours_of_the_moving_ion": {"at_the_limiting_saddle": "2 Se at 2.48 Å and 2 Ba at 3.63 Å", "nearest_other_atom_there": "Ag at 3.20 Å", "nearest_Se_there_had_they_not_moved": "2.32 Å", "nearest_Se_when_it_is_on_its_lattice_site": "4 at 2.76 Å"}, "size_correction_in_the_barrier_eV": -0.01, "by_the_learned_potential_alone": {"barrier_eV": 0.16, "energies_along_the_limiting_hop_without_size_correction_eV": [0.0, 0.07, 0.15, 0.17, 0.15, 0.07, 0.0], "limiting_hop_bows_by_Å": 0.0}}, "structure": {"cell": {"a": 4.218, "c": 20.013}, "sites": [["Ag", "4d", 0, 0.5, 0.25], ["Ba", "4e", 0, 0, 0.4143], ["Ni", "2a", 0, 0, 0], ["O", "4c", 0, 0.5, 0], ["Se", "4e", 0, 0, 0.161]], "relaxed_in": "r²SCAN", "starting_structure": "a calculated one from the Open Quantum Materials Database"}, "ground_state": {"method": "r²SCAN", "program": "dft", "energy_above_hull_meV_per_atom": 62, "magnetic_order": "antiferromagnetic"}, "notes_on_the_results": {"notes": ["The potential's own figures, the neighbours at the saddle and the size corrections come from structures that the learned potential PET-OMat relaxed and DFT didn't. The potential was trained on PBE, and has no notion of charge.", "For the vacancy and the saddle, DFT's energy is that of a structure which the potential relaxed and DFT didn't, since DFT's forces on it were already small.", "The supercell's net moment is 0.0 μB with the vacancy at rest, and 0.0 at the saddle. Each was started from one pattern of spins, and other states of the spins or orbitals, which weren't searched, could shift the barrier.", "On the potential's vacancy and saddle, r²SCAN found forces of 0.04 eV/Å (rms), for which the change from relaxing, under 0.02 eV, was only estimated.", "Of 2 candidate hops, the potential has a finished band for 1. Those with no finished band include one of 4.22 Å along a, whose roughly relaxed middle lies at 1.46 eV.", "No barrier is given for all three directions, since Ag's sites don't join up in all three directions by hops of up to 6.3 Å, the longest that the search follows.", "To the potential this lattice is squeezed, with a mean pressure of 2.1 GPa, which can shift its own values. PET-OMat learned the oxides and fluorides of Ni with a Hubbard U. PET-OMat takes no spins as input, and learned mostly from parallel ones.", "In the supercell the potential has 0.17 eV for the saddle that limits its own easiest path, and on the same structures, with no atom moved, a second potential, MACE-MPA-0, has 0.14 eV.", "The remaining notes are on the crystal's structure and ground state.", "Without a U, the gap in r²SCAN of a compound with moments on an open d shell can be several times too narrow."]}, "run_times": {"this_property": ["The learned potential PET-OMat, relaxations and nudged elastic bands for a vacancy's hops, then single points of the smaller cell in MACE-MPA-0 (71 atoms, at least 1 path, minima and saddles relaxed again with 287 atoms): 62 s on 16 vCPUs (AMD EPYC).", "The learned potential PET-OMat, finite-difference Hessian to precondition DFT's steps, 2 runs (71 atoms): 31 to 37 s each on 4 vCPUs (Intel Xeon).", "r²SCAN single point, 2 runs (71 atoms, 4 k-points, spin-polarised, charged cell): 53 s each on 16 vCPUs (AMD EPYC).", "Together these used 49 vCPU-minutes."]}}